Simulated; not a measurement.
{"material": "amorphous SiO₂/largely crystalline HfO₂ with an oxide layer of 50% Ba and 50% Mg", "family": "dipole layers between amorphous silica and largely crystalline hafnia", "design": {"dopant": "Ba", "codopant": "Mg", "share": 50}, "added_cations_1e14_per_cm2": {"Ba": 3.63, "Mg": 3.63}, "method": "Learned potentials made this structure. NEP89 quenched the two films, and PET-MAD relaxed them, and then, with every mass set to 25 u, melted the middle of the stack at 5000 K, held it at 3200 K for 4.5 ps, cooled it to 1400 K in 9 ps and then to 100 K, and relaxed it. r²SCAN at 500 eV (PAW, Γ point, dipole correction) then relaxed it for up to 12 steps, towards 0.12 eV/Å. Atoms tagged 0 stayed where the potentials put them, and those tagged 2 moved as one body. The undoped stacks' and crystalline oxides' values were calculated beforehand in the DFT code, with the same PAW files. A threshold shift is the vacuum step of a blank, which is the same stack with a layer of HfO₂, less this stack's.", "check_against_measurements": "This method missed its check: for six elements, differences between mean shifts were 0.32 V off, where 0.25 was allowed and predicting no change gives 0.44. That supports a large change's direction, and not its size. The other quantities are unchecked. No measured shift was compared for Ba.", "limits": "There is no silicon channel, gate metal or fixed charge, and the layer was put at the interface by hand. The potentials have no explicit long-range electrostatics. PET-MAD's energies favour large dipoles more than r²SCAN's do, so it probably exaggerates differences between layers. The slab's free faces can set its gap. The melt's height is fixed by an assumed volume for each oxide, which the added thickness mostly repeats.", "note": "This is one small glass. Its step scatters from glass to glass by 0.6 to 1.2 V, depending on the layer, so only the mean of many is a prediction. A state's shares are as the DFT code divides it among the atoms, and another division would give other shares.", "zero_of_the_shifts": "The blank only adds HfO₂ to HfO₂, which should shift nothing, yet its vacuum step lies 0.26 ± 0.05 V from that of the stack with no layer, for an unknown cause. So the zero of these shifts is unsure by about that much, and those from the blank were mostly more negative than the measured ones.", "threshold_shift_of_all_cells_V": {"mean": -0.983, "standard_error": 0.074, "cells": 128, "mean_from_the_stack_with_no_layer": -0.718}, "r2SCAN": {"vacuum_step_hafnia_less_silica_eV": 0.277, "slab_gap_eV": 3.896, "highest_filled_state_shares": {"Si": 0.0, "O": 0.96, "Hf": 0.04, "Mg": 0.0, "Ba": 0.0}, "lowest_empty_state_shares": {"Si": 0.24, "O": 0.67, "Hf": 0.03, "Mg": 0.02, "Ba": 0.04}, "threshold_shift_V": -1.877, "largest_force_left_eV_per_angstrom": 0.067, "dopants": {"Ba": {"effective_coordination_number": 6.1, "oxygen_bond_angstrom": 2.732, "share_of_its_oxygens_on_Si": 0.55, "share_of_its_oxygens_on_Hf": 0.59}, "Mg": {"effective_coordination_number": 4.21, "oxygen_bond_angstrom": 2.013, "share_of_its_oxygens_on_Si": 0.57, "share_of_its_oxygens_on_Hf": 0.57}}, "Si_O_Si_bridges": 40, "oxygens_on_one_Si": 16, "O_O_bonds": 0}, "structure_from_the_learned_potentials": {"cell_angstrom": [10.5, 10.5, 29.0], "elements": "Si Si Si Si O Si O O O O O O O O Si O Si O O O O Si Si O Si O Si Si O Si O Si O O Si O O Si Si O Si O O O Si O Si O O O O O O O O Si O O O Si O O O O O O Si O O O Si O O O O Hf Hf Hf O O Hf O Hf O Hf O O Hf O O Hf Hf O O Hf Hf O O Hf Hf O O O O Hf O O Hf O Hf O O Hf O O O O O O O Hf O O O O Hf Hf O O O O O Hf Hf O O O O O O O O Hf Hf O Mg O Ba O Mg O Ba Mg O Mg O O Ba O Ba", "tags": "1011010101001010100110011001000000101001000111001101111100101101010111101222222221111221111221211111112211122121212122121112112122111222121222221111111111111111", "positions_angstrom": [[4.823, 9.024, 18.068], [0.029, 0.477, 6.288], [4.526, 1.17, 11.06], [2.037, 2.222, 10.018], [0.359, 4.674, 5.648], [9.6, 2.736, 11.208], [9.82, 3.483, 7.67], [3.975, 3.068, 13.646], [0.684, 6.24, 7.858], [4.861, 10.302, 10.221], [0.181, 1.954, 5.636], [3.672, 9.9, 7.94], [0.789, 9.822, 9.263], [10.15, 7.222, 5.659], [4.432, 3.788, 9.599], [7.643, 7.976, 5.737], [10.39, 6.127, 9.232], [6.54, 6.491, 7.535], [8.519, 3.264, 5.368], [2.796, 8.48, 10.097], [0.38, 5.122, 10.378], [5.299, 6.483, 8.547], [2.772, 0.63, 7.338], [2.541, 7.616, 14.582], [5.05, 1.959, 13.799], [7.267, 3.893, 7.59], [9.726, 9.904, 8.808], [5.585, 6.195, 13.816], [4.418, 3.445, 8.039], [9.18, 8.419, 6.164], [9.658, 9.838, 5.488], [4.358, 3.107, 6.469], [4.987, 6.878, 5.457], [2.139, 1.494, 8.566], [0.141, 5.374, 12.0], [1.559, 10.446, 6.496], [4.726, 1.14, 15.227], [0.732, 6.16, 6.228], [6.57, 6.749, 5.947], [5.196, 7.97, 9.219], [3.713, 6.039, 6.119], [9.44, 8.628, 7.783], [3.912, 6.239, 7.723], [5.15, 2.55, 10.413], [4.057, 9.187, 9.353], [4.124, 6.205, 13.134], [8.556, 4.02, 8.545], [9.779, 0.637, 7.732], [2.896, 1.288, 11.069], [9.538, 6.462, 12.48], [2.232, 6.563, 5.726], [0.516, 2.273, 10.506], [5.251, 5.258, 9.669], [5.073, 0.866, 12.547], [8.6, 3.266, 9.984], [1.2, 8.743, 10.391], [7.074, 5.351, 5.297], [8.817, 5.601, 8.868], [8.926, 1.522, 11.999], [9.993, 3.36, 6.059], [10.0, 3.894, 12.33], [9.986, 0.163, 14.16], [3.708, 4.437, 5.771], [0.902, 9.274, 11.857], [3.584, 1.677, 6.38], [2.218, 5.103, 14.912], [7.146, 3.866, 5.965], [2.849, 3.667, 10.014], [1.561, 5.907, 12.561], [8.797, 9.906, 10.078], [2.616, 6.17, 13.798], [5.812, 2.971, 5.735], [7.686, 5.4, 20.072], [0.738, 6.589, 23.65], [7.742, 6.588, 23.643], [4.241, 10.47, 22.173], [5.99, 2.634, 23.273], [7.741, 10.472, 22.174], [5.991, 4.105, 21.88], [9.493, 6.633, 21.688], [9.49, 2.634, 23.28], [7.697, 7.427, 18.38], [8.171, 7.318, 13.726], [7.712, 0.044, 20.068], [9.479, 9.895, 15.906], [5.992, 6.632, 21.688], [9.492, 4.105, 21.889], [6.066, 1.135, 19.578], [5.186, 8.399, 19.498], [5.646, 5.145, 15.058], [7.629, 3.959, 18.185], [7.741, 5.22, 22.17], [7.737, 3.782, 23.7], [0.648, 5.462, 20.05], [0.741, 5.222, 22.176], [6.996, 6.855, 16.51], [2.905, 3.533, 18.888], [8.656, 8.089, 15.642], [2.261, 1.768, 19.544], [1.222, 9.609, 18.126], [2.604, 6.089, 17.564], [4.394, 5.548, 20.048], [2.488, 1.385, 21.691], [2.49, 9.358, 21.889], [9.474, 6.527, 19.428], [9.794, 0.19, 17.768], [5.716, 10.39, 17.802], [0.739, 10.472, 22.176], [5.993, 1.382, 21.69], [6.069, 6.612, 19.556], [2.487, 6.636, 21.692], [9.255, 5.135, 17.978], [4.241, 5.22, 22.172], [8.162, 9.045, 12.759], [4.242, 6.587, 23.646], [0.797, 10.493, 20.018], [9.49, 9.356, 21.884], [4.242, 3.779, 23.699], [3.208, 8.989, 17.794], [5.992, 9.354, 21.884], [6.351, 1.374, 16.367], [6.213, 5.388, 17.797], [5.231, 7.875, 16.94], [0.74, 1.339, 23.651], [0.411, 2.541, 19.564], [9.52, 1.187, 19.565], [2.491, 2.634, 23.276], [7.647, 0.203, 15.538], [7.739, 9.03, 23.701], [0.738, 9.032, 23.701], [2.115, 0.912, 17.815], [0.171, 7.856, 18.6], [2.528, 5.384, 19.345], [2.49, 7.884, 23.277], [4.241, 9.029, 23.7], [0.741, 3.782, 23.703], [5.802, 2.462, 18.061], [7.741, 1.339, 23.65], [0.86, 9.156, 16.189], [4.24, 1.337, 23.645], [2.491, 4.106, 21.887], [9.49, 1.385, 21.694], [5.991, 7.882, 23.273], [9.49, 7.883, 23.274], [6.652, 2.31, 14.079], [3.313, 7.493, 16.42], [6.215, 7.547, 14.57], [7.608, 7.748, 10.522], [0.094, 7.534, 10.027], [8.067, 0.875, 13.676], [4.181, 0.633, 20.024], [0.246, 6.277, 16.148], [9.633, 10.14, 11.987], [7.928, 2.486, 19.46], [7.297, 4.064, 14.803], [8.234, 5.722, 15.214], [7.676, 3.01, 16.414], [2.12, 10.151, 14.043], [6.775, 6.099, 12.689], [3.631, 3.658, 16.281]]}, "structure_after_r2SCAN": {"cell_angstrom": [10.5, 10.5, 29.0], "elements": "Si Si Si Si O Si O O O O O O O O Si O Si O O O O Si Si O Si O Si Si O Si O Si O O Si O O Si Si O Si O O O Si O Si O O O O O O O O Si O O O Si O O O O O O Si O O O Si O O O O Hf Hf Hf O O Hf O Hf O Hf O O Hf O O Hf Hf O O Hf Hf O O Hf Hf O O O O Hf O O Hf O Hf O O Hf O O O O O O O Hf O O O O Hf Hf O O O O O Hf Hf O O O O O O O O Hf Hf O Mg O Ba O Mg O Ba Mg O Mg O O Ba O Ba", "tags": "1011010101001010100110011001000000101001000111001101111100101101010111101222222221111221111221211111112211122121212122121112112122111222121222221111111111111111", "positions_angstrom": [[4.781, 8.978, 18.028], [0.029, 0.477, 6.288], [4.514, 1.169, 11.057], [2.033, 2.226, 10.018], [0.359, 4.674, 5.648], [9.59, 2.726, 11.2], [9.82, 3.483, 7.67], [3.984, 3.096, 13.52], [0.684, 6.24, 7.858], [4.852, 10.302, 10.218], [0.181, 1.954, 5.636], [3.672, 9.9, 7.94], [0.792, 9.813, 9.252], [10.15, 7.222, 5.659], [4.427, 3.787, 9.601], [7.643, 7.976, 5.737], [10.386, 6.13, 9.232], [6.54, 6.491, 7.535], [8.519, 3.264, 5.368], [2.799, 8.468, 10.084], [0.376, 5.113, 10.36], [5.299, 6.483, 8.547], [2.772, 0.63, 7.338], [2.519, 7.557, 14.583], [5.036, 1.984, 13.751], [7.267, 3.893, 7.59], [9.726, 9.904, 8.808], [5.54, 6.17, 13.762], [4.418, 3.445, 8.039], [9.18, 8.419, 6.164], [9.658, 9.838, 5.488], [4.358, 3.107, 6.469], [4.987, 6.878, 5.457], [2.139, 1.494, 8.566], [0.097, 5.376, 11.976], [1.559, 10.446, 6.496], [4.681, 1.195, 15.186], [0.732, 6.16, 6.228], [6.57, 6.749, 5.947], [5.195, 7.979, 9.195], [3.713, 6.039, 6.119], [9.44, 8.628, 7.783], [3.912, 6.239, 7.723], [5.144, 2.541, 10.399], [4.056, 9.186, 9.352], [4.074, 6.183, 13.087], [8.556, 4.02, 8.545], [9.779, 0.637, 7.732], [2.886, 1.283, 11.058], [9.469, 6.457, 12.399], [2.232, 6.563, 5.726], [0.506, 2.273, 10.49], [5.247, 5.256, 9.662], [5.065, 0.843, 12.535], [8.586, 3.257, 9.977], [1.204, 8.74, 10.385], [7.074, 5.351, 5.297], [8.817, 5.601, 8.868], [8.932, 1.508, 11.991], [9.993, 3.36, 6.059], [9.977, 3.889, 12.312], [9.972, 0.145, 14.139], [3.708, 4.437, 5.771], [0.917, 9.272, 11.85], [3.584, 1.677, 6.38], [2.16, 5.037, 14.852], [7.146, 3.866, 5.965], [2.841, 3.671, 10.002], [1.502, 5.93, 12.539], [8.805, 9.912, 10.079], [2.576, 6.129, 13.771], [5.812, 2.971, 5.735], [7.651, 5.318, 20.018], [0.712, 6.505, 23.61], [7.715, 6.504, 23.602], [4.215, 10.386, 22.132], [5.964, 2.55, 23.232], [7.714, 10.388, 22.134], [5.964, 4.021, 21.84], [9.467, 6.549, 21.647], [9.464, 2.55, 23.239], [7.655, 7.378, 18.352], [8.112, 7.296, 13.704], [7.678, -0.028, 20.019], [9.443, 9.866, 15.874], [5.966, 6.548, 21.647], [9.465, 4.021, 21.848], [6.041, 1.067, 19.546], [5.135, 8.332, 19.448], [5.611, 5.111, 14.996], [7.576, 3.908, 18.172], [7.715, 5.136, 22.129], [7.71, 3.698, 23.66], [0.613, 5.378, 20.003], [0.715, 5.138, 22.135], [6.968, 6.824, 16.496], [2.869, 3.468, 18.855], [8.599, 8.071, 15.613], [2.242, 1.692, 19.502], [1.178, 9.551, 18.087], [2.588, 6.004, 17.536], [4.374, 5.466, 20.005], [2.461, 1.301, 21.65], [2.463, 9.274, 21.848], [9.456, 6.436, 19.4], [9.774, 0.141, 17.723], [5.674, 10.342, 17.752], [0.712, 10.388, 22.135], [5.966, 1.298, 21.649], [6.025, 6.549, 19.534], [2.461, 6.552, 21.651], [9.208, 5.076, 17.917], [4.214, 5.136, 22.131], [8.135, 9.037, 12.738], [4.216, 6.503, 23.605], [0.771, 10.407, 19.97], [9.463, 9.272, 21.843], [4.215, 3.695, 23.658], [3.167, 8.926, 17.746], [5.965, 9.27, 21.843], [6.304, 1.346, 16.346], [6.173, 5.347, 17.748], [5.208, 7.843, 16.892], [0.714, 1.255, 23.61], [0.394, 2.458, 19.515], [9.494, 1.123, 19.536], [2.464, 2.55, 23.235], [7.616, 0.195, 15.514], [7.713, 8.946, 23.66], [0.711, 8.948, 23.661], [2.091, 0.842, 17.761], [0.141, 7.771, 18.555], [2.501, 5.315, 19.327], [2.463, 7.8, 23.236], [4.215, 8.945, 23.659], [0.714, 3.698, 23.662], [5.763, 2.421, 18.046], [7.714, 1.255, 23.609], [0.806, 9.082, 16.143], [4.214, 1.253, 23.604], [2.464, 4.022, 21.846], [9.464, 1.301, 21.653], [5.965, 7.798, 23.232], [9.463, 7.799, 23.233], [6.64, 2.303, 14.02], [3.296, 7.416, 16.409], [6.168, 7.518, 14.528], [7.599, 7.758, 10.524], [0.1, 7.538, 10.014], [8.033, 0.85, 13.65], [4.156, 0.551, 19.975], [0.222, 6.245, 16.122], [9.645, 10.123, 12.018], [7.909, 2.414, 19.413], [7.272, 4.041, 14.777], [8.207, 5.702, 15.146], [7.625, 2.976, 16.385], [2.116, 10.102, 14.081], [6.722, 6.112, 12.623], [3.588, 3.647, 16.282]]}, "run_times": ["melt and quench of 2 cells with the learned potential PET-MAD, 64 runs (160 atoms): 2,010 to 4,848 s each on 4 vCPUs (AMD EPYC, Intel Xeon).", "r²SCAN relaxation, 128 runs (160 atoms): 110 to 1,041 s each on 16 vCPUs (AMD EPYC, Intel Xeon).", "HSE06 single point, 4 runs (160 atoms): 398 to 559 s each on 16 vCPUs (AMD EPYC)."]}